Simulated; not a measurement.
{"formula": "Bi5O7Br", "space_group": "Cmce", "property": "refractive index and optical absorption", "method": {"name": "r²SCAN+rVV10 by independent particles, moved to HSE06's gap, without excitons, local fields, phonons or spin–orbit coupling", "program": "dft", "known_error": "In our tests on 54 crystals with direct gaps over 1.2 eV, it missed the refractive index measured below the gap by 3% on average, while Abbe numbers were about a quarter too high, and absorption near the edge was often only half the measured."}, "notes": ["If p, d or f levels of Bi form a band edge, spin–orbit coupling mixes them, which can brighten a weak or forbidden transition, though not one that parity forbids, and can shrink the spread between polarisations.", "The onsets share the error of HSE06's gap. In our tests on 56 compounds of Tl, Pb or Bi, HSE06 without spin–orbit coupling missed the measured gap by 0.5 eV on average, and was usually too wide.", "Coordinates of k are in the reciprocal axes of the conventional cell.", "The remaining notes are on the crystal's structure and ground state.", "Without spin–orbit coupling, a wide gap in r²SCAN+rVV10 of an oxide of Bi is typically within about 10% of the measured edge of absorption.", "With spin–orbit coupling a gap in r²SCAN+rVV10 is usually too narrow, so it needn't be nearer the real one than the gap without."], "caution": "Some of these results are doubtful; see the notes after them.", "structure": {"cell": {"a": 16.069, "b": 5.283, "c": 22.917}, "sites": [["Bi", "8f", 0, 0.2145, 0.199], ["Bi", "16g", 0.1678, 0.228, 0.5599], ["Bi", "16g", 0.1747, 0.1997, 0.3108], ["O", "8e", 0.25, 0.4887, 0.25], ["O", "16g", 0.0811, 0.0253, 0.7461], ["O", "16g", 0.1851, 0.2106, 0.6508], ["O", "16g", 0.2061, 0.1556, 0.4479], ["Br", "8f", 0, 0.1854, 0.4025]], "relaxed_in": "r²SCAN+rVV10", "starting_structure": "a measured one from the Crystallography Open Database"}, "values": {"refractive_index_at_long_wavelengths": 2.26, "electronic_permittivity": 5.09, "refractive_index_at_589_nm": 2.34, "refractive_index_at_589_nm_by_polarisation": {"along a": 2.35, "along b": 2.36, "along c": 2.33}, "birefringence_at_long_wavelengths": 0.029, "birefringence_at_589_nm": 0.033, "abbe_number": 20, "onset_of_direct_absorption_at_1_per_μm_eV": 4.12, "onset_above_band_gap_eV": 0.16, "onset_of_direct_absorption_at_10_per_μm_eV": 4.44, "direct_absorption_at_589_nm_per_μm": 0, "efficiency_of_an_ideal_solar_cell_0.5_μm_thick_by_direct_absorption_percent": 0.0}, "ground_state": {"method": "r²SCAN+rVV10", "program": "dft", "energy_above_hull_meV_per_atom": 1, "magnetic_order": "none"}, "notes_on_the_results": {"notes": ["Every transition is moved up by 0.65 eV, which makes the least direct gap 3.96 eV, as in HSE06. That is also its band gap, to within 0.02 eV.", "The transition across r²SCAN+rVV10's least direct gap, at a point near k = (1, 0.43, 0), is forbidden or nearly so: its Kane energy 2|p|²/m is under 0.01 eV. The first transition at that point whose mean Kane energy is 1 eV or more lies 0.60 eV higher.", "Some polarisation reaches 1 per μm at 4.03 eV, and at 4.23 eV all of them do, a spread of 0.20 eV. By axis, it is first reached at 4.19 eV along a, 4.03 eV along b and 4.23 eV along c.", "Up to 11 eV, the mean ε₂, smoothed by 0.1 eV, has peaks of 7.7 at 6.4 eV and 7.1 at 7.9 eV.", "Spin–orbit coupling, which is left out, narrows the least direct gap by 0.29 eV, and may move the onsets by as much.", "The remaining notes are on the crystal's structure and ground state.", "Learned potentials relaxed some other structures of this formula and put them higher, and DFT didn't calculate them, so one may still be lower.", "The ground state's band edges weren't searched for again with spin–orbit coupling, so its gap with that may be too wide."]}, "run_times": {"this_property": ["HSE06 single point with band energies (52 atoms, 12 k-points, bands at 6 k-points): 67 s on 32 vCPUs (AMD EPYC).", "r²SCAN+rVV10 single point with independent-particle optics (52 atoms, 24 k-points, 12-point k-mesh for the optics, 437 bands, k·p interpolation between the k-points): 93 s on 16 vCPUs (AMD EPYC).", "r²SCAN+rVV10 single point with independent-particle optics (52 atoms, 24 k-points, 1 k-point for the optics, 90 empty bands): 58 s on 16 vCPUs (AMD EPYC).", "Together these used 76 vCPU-minutes."]}}